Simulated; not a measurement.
{"formula": "BaRh2GaAs", "space_group": "I4mm", "property": "Bader charges", "method": {"name": "r²SCAN, with Bader's analysis of the density", "program": "our DFT code", "known_error": "In our tests on over 100 crystals, our DFT code's and VASP's mean charges of an element differed by 0.01 e in the median, and by about 0.3 e at most, in perchlorates, where our DFT code's match a calculation with all the electrons."}, "notes": ["A Bader charge is not an oxidation state: in a salt it's usually smaller, and in an alloy it also counts how the atoms share the space.", "Our own script averages the atoms' charges, and gives any maximum of the density on a bond between two like atoms of a non-metal or metalloid to those atoms.", "Electrons between the atoms, as in an electride, count as an atom's unless the density has a maximum there."], "values": {"mean_charges_e": {"Ba": 1.31, "Rh": -0.49, "Ga": 0.07, "As": -0.4}, "mean_basin_volumes_Å3": {"Ba": 26.3, "Rh": 19.9, "Ga": 19.2, "As": 21.6}}, "structure": {"cell": {"a": 4.201, "c": 12.102}, "sites": [["Ba", "2a", 0, 0, 0], ["Rh", "4b", 0, 0.5, 0.2405], ["Ga", "2a", 0, 0, 0.3455], ["As", "2a", 0, 0, 0.6409]], "relaxed_in": "r²SCAN", "starting_structure": "a calculated one from the Open Quantum Materials Database"}, "ground_state": {"method": "r²SCAN", "program": "our DFT code", "energy_above_hull_meV_per_atom": 31, "magnetic_order": "none"}, "run_times": {"this_property": ["Our DFT code, r²SCAN single point with Bader charges (5 atoms, 800 k-points): 19 s on 4 vCPUs (AMD EPYC)."]}}